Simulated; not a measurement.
{"material": "perovskite SrTiO₃, as a (001) film at −1% biaxial strain", "wanted": "its permittivity, soft modes and gap, as a capacitor's dielectric", "series": ["perovskite SrTiO₃, as a (001) film under biaxial strain: the strain changes", "perovskite SrTiO₃, as a (hkl) film at −1% biaxial strain: the film's plane changes", "perovskite ATiO₃, as a (001) film at −1% biaxial strain: A changes", "perovskite SrMO₃, as a (001) film at −1% biaxial strain: M changes"], "method": "Plane-wave PAW DFT in VASP 6.6.1 (a patched build, r10), at 0 K and without spin, in a neutral periodic cell, Sr₄Ti₄O₁₂. It has a cutoff of 600 eV, mostly the GW potentials, a correction for Pulay stress, and 16 k-points, moved a quarter of a step off Γ. The learned potential PET-MAD searched for distortions from 34 shaken starts, in 2 orientations, and PBEsol relaxed its lowest 2 minima and went on from the lowest. Each functional relaxed the atoms and the lattice itself, and went on downhill wherever a vibration at Γ was unstable, alone or with a strain, whose stiffness was taken from the learned potential. So only distortions with this cell's period were tried. The film is a bulk cell with no surfaces, which can stretch and shear out of its plane. Its strain is counted from the stress-free cell's lattice in the same functional, made cubic at its own volume, and is positive in tension. Force constants are by central differences: along all 57 directions in PBEsol, and along the soft and polar ones (11 in r²SCAN+rVV10 and 11 in the LDA) in the others, with PBEsol's between the rest. Optical permittivities and Born charges are by perturbation theory, which VASP doesn't have for meta-GGAs. So each permittivity that is labelled r²SCAN+rVV10 has that functional's structure and forces, but PBEsol's optical part and Born charges on that structure. For fields of 1 MV/cm, the atoms are relaxed at fixed strain under the field's forces on their zero-field Born charges, with the symmetry that the field leaves. Gaps are on a finer mesh through Γ. A hybrid's is for the r²SCAN+rVV10 structure, as PBEsol's gap there plus the hybrid's change from it on a coarse mesh. The dielectric-dependent hybrid is PBE0 with its share of exact exchange set to 1 over PBEsol's mean optical permittivity there.", "definitions": "Permittivities are relative and at fixed strain, for one domain with classical ions at 0 K, and have no part from moving walls, hopping defects or carriers. a, b and c are the conventional axes of the ideal perovskite structure, as this cell deforms them. Where it shears them, values along a, b and c are along the three perpendicular directions that lie nearest to them. A mean is a third of the trace. A numerical range is for every force constant being 0.1 eV/Å² stiffer or softer, and a permittivity is given as over a value where a direction that carries a dipole is too flat to resolve. The permittivity between two fields is the change in electric displacement over the change in field, each applied to the relaxed cell. An axis's soft mode is the lowest transverse vibration that gives at least a tenth of the ions' permittivity along it, or else the one that gives most. Where several give about a tenth, a slight change in the forces can change which that is. Even with no strain, a film's plane can split equal vibrations, and so their share. A negative frequency is an imaginary one. A polar distortion is one that allows a polarisation which the ions on their ideal sites wouldn't, and may be only a dopant's off-centring. Shifts are from the nearest ideal sites, less the anions' mean shift. Their polarisation has no part from the electrons, and includes that of the atoms that move around a dopant or vacancy, which isn't ferroelectricity. Space groups hold within 0.012 Å, and coordinations are Hoppe's effective ones. A cell's framework is the bonds of the cations on Ti's sites, up to 1.3 times each one's mean length. The cell counts as its phase while it keeps most of the ideal framework's bonds, gains few others, and keeps roughly its shape, so it may be tilted, distorted, or rebuilt around a dopant.", "known_errors": ["Against measurements, where the first method is judged by marks that were set beforehand. In these checks alone, a cell with any polar distortion counts as having a 1/ε of 0, since none of the measured crystals is ferroelectric.", "1/ε of titanates and KTaO₃ at room temperature, in r²SCAN+rVV10, PBEsol and the LDA: 5 values are off by a mean 46%, 61% and 32%, or with signs −43%, −61% and −12% (mark 20%). That misses. Scored again afterwards, with each polar cell's own permittivity: 5 values are off by a mean 36%, 42% and 32%, or with signs −33%, −41% and −12%.", "1/ε of rutile, titanates and BaZrO₃ under 50 K, in r²SCAN+rVV10, PBEsol and the LDA: 6 values are off by a mean 32%, 49% and 31%, or with signs −27%, −49% and −2.7% (mark 20%). That misses.", "1/ε between undoped oxides or their axes, in r²SCAN+rVV10, PBEsol and the LDA: 20 changes are off by 23%, 24% and 26% of their mean size (mark 50%); the sign is right in 20, 20 and 20 of 20 (mark 80%). That passes. Scored again afterwards, with each polar cell's own permittivity: 20 changes are off by 24%, 26% and 26% of their mean size; the sign is right in 20, 19 and 20 of 20.", "Whether a crystal, alloy or strained film is ferroelectric when cold, in r²SCAN+rVV10, PBEsol and the LDA: it's right in 17, 15 and 17 of 19 (mark 80%). That passes.", "Anatase's soft mode under strain, with no measurement on strained rutile, in r²SCAN+rVV10, PBEsol and the LDA: 3 changes are off by 113%, 121% and 62% of their mean size (mark 50%); the sign is right in 3, 3 and 3 of 3 (mark 100%). That misses.", "SrTiO₃'s permittivity between ±1 MV/cm at room temperature, from a fit that is probably extrapolated, and which of two directions in rutile a field lowers more, in r²SCAN+rVV10, PBEsol and the LDA: 1 value is off by 39%, 54% and 17%, or with signs 39%, 54% and 17% (mark 30%); the sign is right in 1, 1 and 1 of 1 (mark 100%). That misses.", "Undoped oxides' soft modes at room temperature, in r²SCAN+rVV10, PBEsol and the LDA: 11 values are off by a mean 17%, 27% and 15%, or with signs −14%, −27% and −9% (mark 15%). That misses.", "Lattice constants from rutile to RuO₂, IrO₂ and SnO₂, in r²SCAN+rVV10, PBEsol and the LDA: 6 changes are off by 10%, 17% and 16% of their mean size (mark 20%); the sign is right in 6, 6 and 6 of 6 (mark 100%). That passes.", "Undoped oxides' lattice constants at room temperature, in r²SCAN+rVV10, PBEsol and the LDA: 12 values are off by a mean 0.2%, 0.3% and 1.2%, or with signs −0.2%, −0.3% and −1.2% (mark 0.5%). That passes.", "Undoped oxides' optical permittivity, which for the first method is PBEsol's on its structure, in r²SCAN+rVV10, PBEsol and the LDA: 7 values are off by a mean 15%, 16% and 15%, or with signs 15%, 16% and 15% (mark 10%). That misses.", "Undoped oxides' gaps, mostly optical ones, in HSE06, the dielectric-dependent hybrid, r²SCAN+rVV10, PBEsol and the LDA: 18 values are off by a mean 8%, 6%, 29%, 42% and 40%, or with signs −2.6%, 3.0%, −29%, −42% and −40% (mark 10%); 11 changes are off by 38%, 20%, 38%, 48% and 43% of their mean size (mark 50%); the sign is right in 10, 11, 10, 9 and 10 of 11 (mark 80%). That passes.", "Undoped SrTiO₃ is slightly ferroelectric here in r²SCAN+rVV10 and PBEsol, but not in the LDA, so a change that undoes this can raise its permittivity. The real crystal isn't polar even when cold, because of its ions' quantum motion, which is left out here.", "A ferroelectric cell's permittivity is that of one frozen domain. So a dopant or strain that makes it more polar can lower it here, and yet raise it at room temperature, by bringing the Curie point nearer. No such permittivity has a check against measurements.", "A finer k-mesh moved a soft mode's force constant by up to 0.1 eV/Å² in rutile, anatase and SrTiO₃, which is about 3% of a permittivity of 100, and 30% of one of 1,000. Equivalent axes can differ by as much. Four cases were repeated whole on finer meshes, which moved their gaps by under 1%.", "In the first 63 repeats in Quantum ESPRESSO, with other potentials, PBEsol's 1/ε differed by a median 3%. Soft crystals differed more: KTaO₃'s permittivity was about 330 here and 2,500 there, and BaO's 109 and 75.", "The learned potential slightly favours polar forms. Of the first 135 cells that were searched again from another seed, two ended lower, by 1 and 4 meV per formula unit. "], "doubts": ["Some of these results are doubtful; see the notes after them."], "static_permittivity_normal_to_the_film": {"r²SCAN+rVV10": 110, "PBEsol": 98.2, "LDA": 710}, "static_permittivity_along_a_b_c": {"r²SCAN+rVV10": [234, 234, 110], "PBEsol": [395, 395, 98.2], "LDA": [203, 203, 710]}, "mean_static_permittivity": {"r²SCAN+rVV10": 193, "PBEsol": 296, "LDA": 371}, "optical_permittivity_along_a_b_c": {"PBEsol on the r²SCAN+rVV10 structure": [6.28, 6.28, 6.02], "PBEsol": [6.27, 6.27, 6.0], "LDA": [6.34, 6.34, 6.29]}, "normal to the film": {"static_permittivity's_numerical_range": {"r²SCAN+rVV10": [106, 116], "PBEsol": [94.2, 103], "LDA": [560, 950]}, "permittivity_between_fields_of_±1_MV_per_cm": {"r²SCAN+rVV10": 273, "PBEsol": 281, "LDA": 223}, "polarisation_gained_in_each_field_uC_per_cm2": {"r²SCAN+rVV10": [41.25, 6.89], "PBEsol": [43.14, 6.39], "LDA": [26.08, 13.24]}, "energy_stored_in_each_field_J_per_cm3": {"r²SCAN+rVV10": [3.48, 3.13], "PBEsol": [3.08, 2.89], "LDA": [4.76, 4.81]}}, "soft_mode_along_a_b_c_per_cm": {"r²SCAN+rVV10": [108, 108, 113], "PBEsol": [58, 58, 122], "LDA": [113, 113, 61]}, "its_share_of_the_ions'_permittivity": {"r²SCAN+rVV10": [0.89, 0.89, 0.29], "PBEsol": [0.3, 0.3, 0.4], "LDA": [0.95, 0.95, 1.0]}, "the_cell's_lowest_and_highest_optical_vibration_per_cm": {"PBEsol": [57, 826]}, "gap_eV": {"r²SCAN+rVV10": 2.47, "PBEsol": 2.09, "LDA": 2.06, "HSE06": 3.6, "dielectric-dependent hybrid": 3.53}, "dielectric-dependent_hybrid's_share_of_exact_exchange": 0.161, "space_group": {"r²SCAN+rVV10": "I4cm, with a polar distortion", "PBEsol": "I4cm, with a polar distortion", "LDA": "I4cm, with a polar distortion"}, "a_b_c_A": {"r²SCAN+rVV10": [3.858, 3.858, 3.94], "PBEsol": [3.854, 3.854, 3.937], "LDA": [3.815, 3.815, 3.896]}, "angles_deg": {"r²SCAN+rVV10": [90.0, 90.0, 90.0], "PBEsol": [90.0, 90.0, 90.0], "LDA": [90.0, 90.0, 90.0]}, "volume_per_formula_unit_A3": {"r²SCAN+rVV10": 58.66, "PBEsol": 58.48, "LDA": 56.7}, "mean_polar_shift_of_Ti_along_a_b_c_A": {"r²SCAN+rVV10": [0.0, 0.0, -0.074], "PBEsol": [0.0, 0.0, -0.08], "LDA": [0.0, 0.0, -0.027]}, "polarisation_of_the_ions'_shifts_by_formal_charges_uC_per_cm2": {"r²SCAN+rVV10": 10.7, "PBEsol": 11.6, "LDA": 3.9}, "mean_angle_at_the_anions_that_join_octahedra_deg": {"r²SCAN+rVV10": 172.3, "PBEsol": 171.0, "LDA": 170.4}, "as_a_film": {"normal_along_a_b_c": [0.0, 0.0, 1.0], "mean_stress_in_the_plane_GPa": {"r²SCAN+rVV10": -2.7, "PBEsol": -2.0, "LDA": -2.6}, "energy_over_the_stress-free_cell_meV_per_formula_unit": {"r²SCAN+rVV10": 8.1, "PBEsol": 5.3, "LDA": 6.8}}, "what_explains_them_in_r²SCAN+rVV10": {"by_element": {"Sr": {"mean_bond_A": 2.724, "shortest_bond_A": 2.598, "coordination": 11.4, "largest_shift_A": 0.05, "mean_PBEsol_born_charge_along_a_b_c_e": [2.52, 2.52, 2.59]}, "Ti": {"mean_bond_A": 1.943, "shortest_bond_A": 1.894, "coordination": 5.9, "largest_shift_A": 0.07, "mean_PBEsol_born_charge_along_a_b_c_e": [7.26, 7.26, 6.69]}, "O": {"largest_shift_A": 0.18, "mean_PBEsol_born_charge_along_a_b_c_e": [-3.26, -3.26, -3.09]}}, "framework's_bonds": {"ideal": 24, "lost": 0, "new": 0}, "valence_edge": {"over_the_mean_potential_at_the_oxygen_cores_eV": 122.14, "elements'_shares": {"O": 0.98}}, "conduction_edge": {"over_the_mean_potential_at_the_oxygen_cores_eV": 124.61, "elements'_shares": {"Ti": 0.95}}}, "changes": {"from": "perovskite SrTiO₃, as a (001) film at 0% biaxial strain", "1000 over the static permittivity normal to the film": {"r²SCAN+rVV10": 7.5, "PBEsol": 6.6, "LDA": -0.3, "methods_agree_on_the_sign": "too close to tell"}, "1000 over the mean static permittivity": {"r²SCAN+rVV10": 3.1, "PBEsol": -0.6, "LDA": 2.2, "methods_agree_on_the_sign": "no"}, "the permittivity between fields of ±1 MV/cm normal to the film": {"r²SCAN+rVV10": 26.0, "PBEsol": 23.0, "LDA": -24.0, "methods_agree_on_the_sign": "no"}, "the gap, in eV": {"r²SCAN+rVV10": 0.07, "PBEsol": -0.03, "LDA": 0.1, "HSE06": 0.09, "dielectric-dependent hybrid": 0.09, "methods_agree_on_the_sign": "no"}}, "r²SCAN+rVV10_structure": {"cell_A": [[3.858, 0.0, 3.94], [-3.858, 0.0, 3.94], [0.0, -7.717, 0.0]], "fractional_positions": {"Sr": "0.9970 0.9970 0.5000; 0.9970 0.9970 0.0000; 0.4970 0.4970 0.5000; 0.4970 0.4970 0.0000", "Ti": "0.9937 0.4937 0.7500; 0.9937 0.4937 0.2500; 0.4937 0.9937 0.7500; 0.4937 0.9937 0.2500", "O": "0.9794 0.5265 0.5000; 0.0265 0.4794 0.0000; 0.2530 0.2530 0.7264; 0.5265 0.9794 0.5000; 0.2530 0.2530 0.2736; 0.4794 0.0265 0.0000; 0.2534 0.7534 0.7500; 0.2534 0.7534 0.2500; 0.7534 0.2534 0.7500; 0.7530 0.7530 0.7736; 0.7534 0.2534 0.2500; 0.7530 0.7530 0.2264"}}, "notes_on_the_results": {"doubts": ["In the LDA a vibration that carries a dipole is so soft that the static permittivity normal to the film is uncertain by more than 20%.", "The functionals differ more than twofold on the static permittivity normal to the film.", "The functionals differ more than twofold on the polarisation of its ions' shifts, so their static permittivities are for different states.", "In r²SCAN+rVV10, PBEsol and the LDA a field of 1 MV/cm seems to switch the cell to another polarisation or form, which may even lie slightly lower, so the permittivity between the fields includes that jump, and may not be reversible.", "In r²SCAN+rVV10, PBEsol and the LDA the cell is polar, so its permittivity may be a frozen ferroelectric's, and far from that at room temperature."]}, "run_times": ["a search with the learned potential PET-MAD, 2 runs (20 atoms): 85 to 157 s each on 16 vCPUs (AMD EPYC).", "PBEsol relaxation in VASP, 5 runs (20 atoms): 125 to 316 s each on 16 vCPUs (AMD EPYC).", "PBEsol forces on displaced atoms in VASP, 4 runs (20 atoms): 739 to 1,289 s each on 16 vCPUs (AMD EPYC).", "r²SCAN+rVV10 relaxation in VASP, 3 runs (20 atoms): 293 to 1,237 s each on 16 vCPUs (AMD EPYC, Intel Xeon).", "PBEsol permittivity and Born charges by perturbation theory in VASP, 3 runs (20 atoms): 643 to 1,308 s each on 16 vCPUs (AMD EPYC).", "r²SCAN+rVV10 forces on displaced atoms in VASP, 5 runs (20 atoms): 585 to 840 s each on 16 vCPUs (AMD EPYC).", "r²SCAN+rVV10 relaxation under constant forces in VASP, 3 runs (20 atoms): 755 to 1,237 s each on 16 vCPUs (AMD EPYC).", "r²SCAN+rVV10 levels on a fine mesh in VASP (20 atoms): 457 s on 16 vCPUs (AMD EPYC).", "PBEsol relaxation under constant forces in VASP, 2 runs (20 atoms): 244 to 338 s each on 16 vCPUs (AMD EPYC, Intel Xeon).", "PBEsol levels on a fine mesh in VASP, 3 runs (20 atoms): 169 to 177 s each on 16 vCPUs (AMD EPYC).", "LDA relaxation in VASP, 2 runs (20 atoms): 232 to 856 s each on 16 vCPUs (AMD EPYC, Intel Xeon).", "LDA forces on displaced atoms in VASP, 3 runs (20 atoms): 135 to 337 s each on 16 vCPUs (AMD EPYC, Intel Xeon).", "LDA permittivity and Born charges by perturbation theory in VASP (20 atoms): 1,333 s on 16 vCPUs (AMD EPYC).", "LDA relaxation under constant forces in VASP, 2 runs (20 atoms): 268 to 301 s each on 16 vCPUs (AMD EPYC).", "LDA levels on a fine mesh in VASP (20 atoms): 182 s on 16 vCPUs (AMD EPYC).", "HSE06 single point in VASP, 2 runs (20 atoms): 371 to 498 s each on 32 vCPUs (AMD EPYC).", "dielectric-dependent hybrid single point in VASP (20 atoms): 345 s on 32 vCPUs (AMD EPYC)."]}